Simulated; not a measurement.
{"formula": "CaY2MoO6", "space_group": "P1", "property": "refractive index and optical absorption", "method": {"name": "r²SCAN+U by independent particles, moved to HSE06's gap, without excitons, local fields, phonons or spin–orbit coupling", "program": "dft", "known_error": "We have no test on magnets, and in our tests on 54 other crystals with direct gaps over 1.2 eV, it missed the refractive index measured below the gap by 3% on average."}, "notes": ["In a magnet one shift for all transitions is crude, and those within an ion's own shell, which colour many such crystals, are missing.", "The onsets share the error of HSE06's gap. In our one test on a magnet of a 4d or 5d metal HSE06's gap was about 2 eV wider than the measured one, and in 44 magnetic insulators of 3d metals it missed by 0.7 eV on average.", "The remaining notes are on the crystal's structure and ground state.", "The gap in r²SCAN+U may be too narrow, but a U on Mo or W can also open a gap in a crystal that is really a metal.", "r²SCAN+U can choose the wrong magnetic order, or give one to a crystal that really has none."], "caution": "Some of these results are doubtful; see the notes after them.", "values": {"refractive_index_at_long_wavelengths": 2.05, "electronic_permittivity": 4.21, "refractive_index_at_589_nm": 2.14, "refractive_index_at_589_nm_by_polarisation": {"at 63° from b": 2.05, "at 13° from c": 2.16, "at 15° from a": 2.2}, "birefringence_at_long_wavelengths": 0.097, "birefringence_at_589_nm": 0.145, "abbe_number": null, "onset_of_direct_absorption_at_1_per_μm_eV": 2.18, "onset_above_band_gap_eV": 0.14, "onset_of_direct_absorption_at_10_per_μm_eV": 4.76, "direct_absorption_at_589_nm_per_μm": 0.44, "efficiency_of_an_ideal_solar_cell_0.5_μm_thick_by_direct_absorption_percent": 6.7}, "structure": {"cell": {"a": 5.63, "b": 5.645, "c": 5.876, "alpha": 117.83, "beta": 90.37, "gamma": 119.49}, "sites": [["Ca", "1a", 0, 0, 0], ["Y", "1a", 0.2138, 0.4358, 0.6507], ["Y", "1a", 0.7241, 0.4449, 0.1681], ["Mo", "1a", 0.5152, 0.0247, 0.5377], ["O", "1a", 0.137, 0.5384, 0.331], ["O", "1a", 0.323, 0.2008, 0.8075], ["O", "1a", 0.4068, 0.1875, 0.3407], ["O", "1a", 0.5988, 0.9314, 0.8152], ["O", "1a", 0.7756, 0.9236, 0.3403], ["O", "1a", 0.8839, 0.4915, 0.8176]], "relaxed_in": "r²SCAN+U (U = 2.7 eV on Mo)", "starting_structure": "a calculated one from the Alexandria database"}, "ground_state": {"method": "r²SCAN+U", "program": "dft", "energy_above_hull_meV_per_atom": 73, "magnetic_order": "antiferromagnetic"}, "notes_on_the_results": {"notes": ["Every transition is moved up by 0.22 eV, which makes the least direct gap 2.03 eV, as in HSE06. That is also its band gap.", "The transition across r²SCAN+U's least direct gap is forbidden or nearly so: its Kane energy 2|p|²/m is under 0.01 eV. No transition at that point up to 3.0 eV higher has a mean Kane energy of 1 eV.", "Some polarisation reaches 1 per μm at 2.07 eV, but from 2.41 to 3.14 eV none does, and only at 3.80 eV do they all. The first polarisation lies at 10° from c and the last at 41° from a, 74° apart. In between, the strongest absorption falls back to 0.00 per μm, at 2.58 eV.", "Up to 9 eV, the mean ε₂, smoothed by 0.1 eV, has peaks of 0.20 at 2.3 eV and 5.6 at 7.5 eV.", "Light of 589 nm lies above the direct gap, so the index there is the real part of a complex one, which we haven't tested and which can change fast with the wavelength. The mean index rises by 0.0111 from 656 to 486 nm, for an Abbe number of 102.9, which doesn't count, since the crystal absorbs at or near those wavelengths.", "Sunlight (AM1.5G) offers 13.8 mA/cm² above the band gap of 2.03 eV, of which a film 500 nm thick on a mirror, with no reflection at its front, absorbs 4.3. With only the radiative loss of a perfect absorber with that gap, a film's efficiency would be 6.7%.", "A weaker band lies below the main absorption, and the onset at 1 per μm may be either's.", "HSE06 can hold up moments and open a false gap in a compound of a 4d or 5d metal that is really a metal, as many ruthenates and molybdates are."]}, "run_times": {"this_property": ["HSE06 single point with band energies, 2 runs (20 atoms, 24 k-points, bands at 5 k-points, spin-polarised): 87 to 88 s each on 16 vCPUs (AMD EPYC).", "PBEsol+U single point, 2 runs (20 atoms, 12 k-points, spin-polarised): 12 to 13 s each on 4 vCPUs (AMD EPYC).", "PBEsol+U search for the lowest filling of the orbitals (20 atoms, 12 k-points, spin-polarised, light settings): 49 s on 4 vCPUs (AMD EPYC).", "r²SCAN+U single point with independent-particle optics (20 atoms, 196 k-points, 182 bands, k·p interpolation between the k-points, spin-polarised): 3.4 min on 16 vCPUs (AMD EPYC).", "r²SCAN+U single point with independent-particle optics (20 atoms, 196 k-points, 1 k-point for the optics, 69 empty bands, spin-polarised): 3.4 min on 16 vCPUs (AMD EPYC).", "Together these used 2.7 vCPU-hours."]}}